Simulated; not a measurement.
{"material": "amorphous CaMgO₂ on monolayer MoS₂", "family": "amorphous insulators on monolayer channels", "design": {"channel": "MoS2", "host": "Ca", "guest": "Mg", "share": 0.5, "nitrogen": 0}, "what": "one periodic stack of amorphous CaMgO₂ and monolayer MoS₂, with two interfaces", "formula": "Ca33Mg33Mo12H8O70S24", "method": "A stack is periodic, with one perfect trigonal prismatic sheet of 12 formula units between the two faces of a film of the insulator. The film was melted and quenched alone by the learned potential PET-MAD, with every mass set to 25 u, and four hydrogens on each face, which extra anions balance (two H₂O in an oxide). Restraints kept it within 21 Å, the anions apart, and each hydrogen on an anion near its face. That potential, with D3's dispersion, laid the sheet on the film and set the stack's height. Then r²SCAN+rVV10 relaxed its atoms for up to about eight steps at Γ, and r²SCAN at one other k-point lined up the sheet and the film's middle by the potentials at their atoms. The insulator's edges are medians over 6 cells of the glass alone, which PET-MAD quenched and r²SCAN relaxed. They are from PBE0 with 1/ε∞ of exact exchange, in one snapshot of PET-MAD's zero-point and 300 K vibrations. The sheet is cut from the 2H crystal, as r²SCAN+rVV10 relaxes that. Its edges are the free sheet's in HSE06, each moved as spin–orbit coupling moves r²SCAN's. The code is our DFT code, but for the crystal, the spin–orbit shifts and the glass's ε∞, which are VASP's.", "check_against_measurements": {"summary": "This method failed its check, against 20 barriers for holes by photoemission on MoS₂ and WS₂ of one or more layers. A change of insulator was 1.31 eV off (root mean square), where 0.5 was allowed and predicting no change gives 1.28. The values were 1.0 eV off, and the worst, one each of TiO₂ and ZnO, 2.5 eV. Three changes of channel on silica were 0.95 eV off, against 0.57. Six conduction edges by internal photoemission were from 0.4 eV too low to 1.4 eV too high. These figures are from before hydrogen was tethered to the anions in the melt. The channel's gap, which the barrier for electrons subtracts, is unchecked, as are the density, the permittivity and the bonds.", "properties": {}}, "caveats": ["The barriers rest on the dipoles of the film's faces, which the potential and the assumed amount of hydrogen set, and the standard errors leave that out. The potential feels no long-range field, and nothing keeps a film unpolarised. So a stack's barriers are for the film's middle, between faces whose own can differ by 2 eV. An insulator that is grown on a sheet may meet it quite differently, and its screening of the sheet's gap isn't included.", "A stack has a gap if r²SCAN gives it over 0.3 eV at its one k-point. The others are averaged in, and the mean is unsound if they are the majority.", "By our own rule, a cell is partly crystallised if its cations' strongest Bragg peak is over half a perfect crystal's. Glassy ones have 0.15 to 0.4 of it, and some lie between.", "The hybrid's gaps of these glasses can miss those of real films by about 2 eV either way. Silica's is 9.9 eV against a measured 8.9 (Afanas'ev and Stesmans, 2000).", "The quick quench leaves defects in some films, such as molecules of water, or silicon with under four anions."], "this_stack": {"electron_barrier_ev": 3.213, "hole_barrier_ev": -0.027, "r2scan_gap_at_one_k_point_ev": 0.617}, "mean_of_all_stacks": {"electron_barrier_ev": 3.368, "hole_barrier_ev": -0.182, "percent_with_a_gap": 50.0}, "partly_crystallised": false, "strongest_bragg_peak_of_the_cations": 0.322, "closest_pair_across_without_hydrogen": {"atoms": "S–O", "angstrom": 2.9}, "hydrogens_on_no_anion": 0, "oxygens_with_two_or_more_hydrogens": 0, "quench_ps": 15.3, "structure_from_learned_potential": {"lattice_angstrom": [[11.0, 0.0, 0.0], [-5.5, 9.526, 0.0], [0.0, 0.0, 26.782]], "sites_fractional": [["Mo", 0.1677, 0.6745, 0.0533], ["S", 0.835, 0.3412, 0.9947], ["S", 0.8316, 0.3415, 0.1103], ["Mo", 0.3328, 0.0064, 0.0525], ["S", 0.0017, 0.675, 0.9949], ["S", 0.0009, 0.6739, 0.111], ["Mo", 0.1661, 0.1734, 0.0536], ["S", 0.8338, 0.8422, 0.9959], ["S", 0.8334, 0.8407, 0.1112], ["Mo", 0.3343, 0.5088, 0.0539], ["S", 0.0001, 0.1737, 0.9954], ["S", 1.0, 0.1737, 0.1117], ["Mo", 0.5002, 0.8409, 0.0534], ["S", 0.168, 0.5081, 0.9955], ["S", 0.168, 0.5087, 0.1116], ["Mo", 0.4992, 0.3404, 0.0525], ["S", 0.1663, 0.0079, 0.9949], ["S", 0.1685, 0.0075, 0.1108], ["Mo", 0.6662, 0.675, 0.0531], ["S", 0.3307, 0.3418, 0.9962], ["S", 0.3342, 0.3407, 0.1116], ["Mo", 0.8334, 0.0078, 0.0535], ["S", 0.4996, 0.6742, 0.9954], ["S", 0.501, 0.6755, 0.1117], ["Mo", 0.6671, 0.1732, 0.0523], ["S", 0.3334, 0.84, 0.9955], ["S", 0.3338, 0.8417, 0.1113], ["Mo", 0.834, 0.5084, 0.0524], ["S", 0.5003, 0.1732, 0.9946], ["S", 0.5007, 0.1736, 0.1093], ["Mo", 0.0009, 0.8413, 0.0532], ["S", 0.6667, 0.5088, 0.9945], ["S", 0.6655, 0.5068, 0.1103], ["Mo", 0.001, 0.3409, 0.0534], ["S", 0.667, 0.0064, 0.9949], ["S", 0.6669, 0.0088, 0.1113], ["Ca", 0.5527, 0.0062, 0.5168], ["Mg", 0.4733, 0.4047, 0.66], ["Ca", 0.5994, 0.4238, 0.2471], ["O", 0.132, 0.9337, 0.7282], ["Ca", 0.2952, 0.323, 0.5725], ["Mg", 0.5821, 0.813, 0.2939], ["Mg", 0.1521, 0.0943, 0.7709], ["Mg", 0.4421, 0.4821, 0.3402], ["O", 0.4521, 0.0345, 0.6997], ["Mg", 0.5378, 0.9181, 0.702], ["O", 0.5066, 0.1214, 0.8236], ["O", 0.9702, 0.343, 0.2133], ["Ca", 0.5502, 0.3007, 0.3807], ["Ca", 0.2421, 0.8039, 0.7231], ["Mg", 0.332, 0.1178, 0.8475], ["O", 0.5247, 0.2136, 0.4668], ["O", 0.8976, 0.0625, 0.5478], ["Mg", 0.3411, 0.8489, 0.6128], ["O", 0.6575, 0.1101, 0.587], ["Mg", 0.2228, 0.9566, 0.3544], ["Mg", 0.0525, 0.3272, 0.7811], ["Ca", 0.7877, 0.7714, 0.532], ["O", 0.5231, 0.3819, 0.5908], ["O", 0.7419, 0.9548, 0.8184], ["O", 0.3212, 0.2456, 0.6925], ["O", 0.3816, 0.6887, 0.4474], ["O", 0.1769, 0.4623, 0.7285], ["O", 0.6467, 0.3805, 0.6786], ["O", 0.4211, 0.2967, 0.8905], ["O", 0.3274, 0.246, 0.7974], ["O", 0.0454, 0.5863, 0.2772], ["Ca", 0.8818, 0.2654, 0.5714], ["Ca", 0.2482, 0.7964, 0.4496], ["O", 0.7284, 0.9471, 0.7039], ["O", 0.56, 0.5738, 0.7071], ["Ca", 0.895, 0.8622, 0.6903], ["O", 0.3108, 0.3667, 0.2876], ["O", 0.9693, 0.2503, 0.3098], ["O", 0.2121, 0.1176, 0.5322], ["Mg", 0.9003, 0.5226, 0.5164], ["Mg", 0.7123, 0.2419, 0.4544], ["O", 0.385, 0.3622, 0.4032], ["O", 0.7051, 0.7158, 0.6123], ["O", 0.0529, 0.0453, 0.6416], ["O", 0.346, 0.4918, 0.6314], ["Ca", 0.5548, 0.4115, 0.5077], ["Ca", 0.6513, 0.5212, 0.8545], ["O", 0.3415, 0.7842, 0.8754], ["O", 0.1747, 0.6933, 0.6457], ["O", 0.9991, 0.166, 0.419], ["O", 0.0769, 0.6577, 0.7842], ["Mg", 0.7218, 0.6896, 0.3396], ["Ca", 0.6153, 0.8149, 0.4391], ["Ca", 0.8013, 0.1367, 0.3692], ["Mg", 0.9085, 0.491, 0.8024], ["Mg", 0.8725, 0.0655, 0.4756], ["O", 0.6805, 0.0341, 0.2912], ["O", 0.4356, 0.7993, 0.7622], ["O", 0.8741, 0.3356, 0.496], ["Mg", 0.8187, 0.0794, 0.7606], ["Ca", 0.5279, 0.9328, 0.8347], ["O", 0.0168, 0.1479, 0.753], ["Mg", 0.2241, 0.0483, 0.6682], ["Mg", 0.8176, 0.2303, 0.265], ["Ca", 0.7081, 0.9393, 0.6056], ["O", 0.0144, 0.8273, 0.5623], ["O", 0.0994, 0.975, 0.831], ["Mg", 0.3265, 0.3794, 0.8515], ["O", 0.1498, 0.9486, 0.4251], ["O", 0.2188, 0.9111, 0.278], ["O", 0.3655, 0.4535, 0.506], ["O", 0.9054, 0.7174, 0.3546], ["O", 0.8726, 0.5031, 0.5896], ["O", 0.3075, 0.0057, 0.6129], ["O", 0.7535, 0.3594, 0.2642], ["O", 0.8815, 0.6458, 0.675], ["Mg", 0.9149, 0.4927, 0.2227], ["Ca", 0.981, 0.8044, 0.2723], ["O", 0.0692, 0.0312, 0.33], ["Mg", 0.6979, 0.2678, 0.8223], ["O", 0.8446, 0.8778, 0.4474], ["O", 0.1726, 0.4046, 0.8364], ["Ca", 0.8872, 0.4366, 0.6755], ["O", 0.6929, 0.0518, 0.4459], ["Mg", 0.8838, 0.8995, 0.8351], ["Ca", 0.3592, 0.4361, 0.7511], ["Ca", 0.2613, 0.6237, 0.8141], ["O", 0.3256, 0.847, 0.5351], ["Ca", 0.8574, 0.4986, 0.3316], ["O", 0.755, 0.8085, 0.2827], ["O", 0.6235, 0.4873, 0.3277], ["Ca", 0.0993, 0.242, 0.6784], ["O", 0.8334, 0.757, 0.7724], ["Ca", 0.6188, 0.7482, 0.7712], ["O", 0.5493, 0.6963, 0.3612], ["Mg", 0.7296, 0.5608, 0.7284], ["Ca", 0.905, 0.0316, 0.2755], ["O", 0.3972, 0.1323, 0.3372], ["Ca", 0.1672, 0.4591, 0.2744], ["Mg", 0.037, 0.0194, 0.5711], ["O", 0.3765, 0.7138, 0.2883], ["Mg", 0.3401, 0.4922, 0.4372], ["Mg", 0.3569, 0.6872, 0.3677], ["Ca", 0.4936, 0.2228, 0.7452], ["Mg", 0.0309, 0.8068, 0.7868], ["Mg", 0.9975, 0.9823, 0.399], ["Mg", 0.724, 0.5373, 0.6191], ["O", 0.7078, 0.4336, 0.7846], ["Mg", 0.011, 0.6972, 0.6153], ["O", 0.4542, 0.1915, 0.2253], ["Ca", 0.9299, 0.7212, 0.4367], ["Mg", 0.2182, 0.9464, 0.5491], ["O", 0.4806, 0.5552, 0.8208], ["Ca", 0.3906, 0.6642, 0.5333], ["Mg", 0.5279, 0.6628, 0.6477], ["Ca", 0.0208, 0.4226, 0.4286], ["O", 0.7891, 0.3289, 0.3898], ["O", 0.8123, 0.4217, 0.8694], ["O", 0.0438, 0.0118, 0.2215], ["O", 0.7637, 0.5792, 0.4931], ["O", 0.2211, 0.4855, 0.3773], ["O", 0.6078, 0.8284, 0.5251], ["Mg", 0.1985, 0.529, 0.6578], ["O", 0.4818, 0.8085, 0.6379], ["Mg", 0.2195, 0.7457, 0.2969], ["Ca", 0.291, 0.1641, 0.4556], ["Ca", 0.5307, 0.1815, 0.6268], ["Ca", 0.1566, 0.2624, 0.356], ["O", 0.2744, 0.8078, 0.3668], ["O", 0.8132, 0.7379, 0.8798], ["O", 0.8275, 0.6112, 0.2173], ["Ca", 0.2526, 0.1377, 0.2671], ["O", 0.8552, 0.2853, 0.7793], ["O", 0.0194, 0.3603, 0.6369], ["O", 0.0441, 0.6147, 0.4636], ["Ca", 0.4661, 0.0354, 0.2813], ["H", 0.8207, 0.6631, 0.1897], ["H", 0.4523, 0.1701, 0.1903], ["H", 0.9809, 0.3117, 0.181], ["H", 0.0445, 0.0036, 0.1859], ["H", 0.3086, 0.7646, 0.9091], ["H", 0.4256, 0.2947, 0.9262], ["H", 0.8474, 0.7546, 0.9135], ["H", 0.8549, 0.4167, 0.9]]}, "structure_after_r2scan": {"lattice_angstrom": [[11.0, 0.0, 0.0], [-5.5, 9.526, 0.0], [0.0, 0.0, 26.782]], "sites_fractional": [["Mo", 0.2065, 0.7612, 0.0485], ["S", 0.8744, 0.4278, 0.9908], ["S", 0.8747, 0.4303, 0.1069], ["Mo", 0.3729, 0.0941, 0.0487], ["S", 0.0401, 0.7615, 0.9898], ["S", 0.0391, 0.7612, 0.1066], ["Mo", 0.2076, 0.2613, 0.0477], ["S", 0.8737, 0.9291, 0.9892], ["S", 0.8713, 0.9268, 0.1059], ["Mo", 0.3734, 0.5953, 0.0481], ["S", 0.0405, 0.2619, 0.9896], ["S", 0.0413, 0.2602, 0.1056], ["Mo", 0.5399, 0.9282, 0.0481], ["S", 0.2064, 0.5947, 0.9899], ["S", 0.2074, 0.5951, 0.107], ["Mo", 0.5398, 0.4286, 0.0481], ["S", 0.2062, 0.0934, 0.99], ["S", 0.2064, 0.095, 0.1065], ["Mo", 0.7061, 0.7618, 0.047], ["S", 0.3737, 0.4294, 0.9897], ["S", 0.3731, 0.4282, 0.1064], ["Mo", 0.8733, 0.0943, 0.048], ["S", 0.5389, 0.7619, 0.989], ["S", 0.5406, 0.7616, 0.1061], ["Mo", 0.7083, 0.2615, 0.0491], ["S", 0.3728, 0.9284, 0.9901], ["S", 0.3734, 0.9274, 0.1069], ["Mo", 0.8728, 0.5951, 0.048], ["S", 0.5426, 0.2609, 0.9914], ["S", 0.5412, 0.2628, 0.1066], ["Mo", 0.0394, 0.9281, 0.0482], ["S", 0.7056, 0.5937, 0.9891], ["S", 0.7059, 0.5965, 0.1054], ["Mo", 0.0413, 0.4287, 0.0486], ["S", 0.7068, 0.0953, 0.9899], ["S", 0.707, 0.0937, 0.1069], ["Ca", 0.5403, 0.9851, 0.5178], ["Mg", 0.4589, 0.3824, 0.6622], ["Ca", 0.5742, 0.3837, 0.2503], ["O", 0.1226, 0.9132, 0.7294], ["Ca", 0.2818, 0.3038, 0.5744], ["Mg", 0.5663, 0.7834, 0.2936], ["Mg", 0.1553, 0.0796, 0.7714], ["Mg", 0.4257, 0.4541, 0.3401], ["O", 0.4544, 0.0233, 0.7053], ["Mg", 0.5351, 0.9037, 0.7055], ["O", 0.5057, 0.1116, 0.8314], ["O", 0.9474, 0.3148, 0.2115], ["Ca", 0.5302, 0.2691, 0.3815], ["Ca", 0.2401, 0.7899, 0.7238], ["Mg", 0.3183, 0.0947, 0.8502], ["O", 0.5109, 0.1872, 0.4675], ["O", 0.8835, 0.036, 0.548], ["Mg", 0.3287, 0.8195, 0.6136], ["O", 0.6478, 0.0906, 0.5877], ["Mg", 0.2097, 0.9325, 0.354], ["Mg", 0.052, 0.3064, 0.787], ["Ca", 0.7752, 0.7494, 0.5331], ["O", 0.5094, 0.359, 0.5927], ["O", 0.7356, 0.9377, 0.823], ["O", 0.3074, 0.2238, 0.6964], ["O", 0.3647, 0.6611, 0.447], ["O", 0.1666, 0.4369, 0.7314], ["O", 0.6349, 0.3615, 0.6798], ["O", 0.3605, 0.2411, 0.9015], ["O", 0.3284, 0.2312, 0.8002], ["O", 0.0264, 0.5585, 0.2772], ["Ca", 0.8734, 0.2413, 0.5719], ["Ca", 0.2355, 0.775, 0.45], ["O", 0.7243, 0.9299, 0.709], ["O", 0.551, 0.5566, 0.7095], ["Ca", 0.8852, 0.8433, 0.6921], ["O", 0.2986, 0.3382, 0.2862], ["O", 0.9554, 0.2194, 0.3089], ["O", 0.2038, 0.0964, 0.5361], ["Mg", 0.8888, 0.4997, 0.5177], ["Mg", 0.701, 0.2187, 0.4552], ["O", 0.3656, 0.331, 0.4025], ["O", 0.6948, 0.6965, 0.614], ["O", 0.0401, 0.0255, 0.6436], ["O", 0.3367, 0.4721, 0.6332], ["Ca", 0.5419, 0.3837, 0.5098], ["Ca", 0.6987, 0.5598, 0.8462], ["O", 0.3362, 0.7739, 0.8814], ["O", 0.162, 0.668, 0.648], ["O", 0.9873, 0.1402, 0.4191], ["O", 0.0789, 0.6457, 0.7875], ["Mg", 0.7057, 0.6607, 0.3398], ["Ca", 0.6009, 0.7909, 0.4399], ["Ca", 0.7873, 0.111, 0.3695], ["Mg", 0.9104, 0.4724, 0.7993], ["Mg", 0.8597, 0.0402, 0.4757], ["O", 0.6655, 0.0031, 0.2907], ["O", 0.4312, 0.7841, 0.7665], ["O", 0.8637, 0.3133, 0.4968], ["Mg", 0.8129, 0.0641, 0.7657], ["Ca", 0.5233, 0.9205, 0.8382], ["O", 0.0101, 0.1243, 0.7593], ["Mg", 0.2111, 0.029, 0.6695], ["Mg", 0.8021, 0.1993, 0.2653], ["Ca", 0.6952, 0.917, 0.6056], ["O", 0.0041, 0.8064, 0.5642], ["O", 0.1023, 0.9582, 0.8329], ["Mg", 0.3375, 0.3673, 0.8553], ["O", 0.1382, 0.9271, 0.4249], ["O", 0.2031, 0.8818, 0.2768], ["O", 0.351, 0.4259, 0.5054], ["O", 0.8897, 0.6892, 0.3553], ["O", 0.8623, 0.4828, 0.591], ["O", 0.2971, 0.9773, 0.6176], ["O", 0.733, 0.3245, 0.2653], ["O", 0.8717, 0.6278, 0.6768], ["Mg", 0.8933, 0.4604, 0.2241], ["Ca", 0.9648, 0.7724, 0.2729], ["O", 0.0542, 0.0012, 0.3294], ["Mg", 0.6967, 0.2601, 0.8279], ["O", 0.8297, 0.8517, 0.4478], ["O", 0.1843, 0.3945, 0.8388], ["Ca", 0.8762, 0.4168, 0.673], ["O", 0.6811, 0.0282, 0.4466], ["Mg", 0.8904, 0.9003, 0.8384], ["Ca", 0.3542, 0.4209, 0.7556], ["Ca", 0.258, 0.6128, 0.8182], ["O", 0.3141, 0.823, 0.5365], ["Ca", 0.8368, 0.4695, 0.3321], ["O", 0.738, 0.7753, 0.2813], ["O", 0.6074, 0.4577, 0.3289], ["Ca", 0.0851, 0.2196, 0.6828], ["O", 0.8242, 0.7314, 0.7811], ["Ca", 0.6138, 0.7357, 0.7726], ["O", 0.5345, 0.669, 0.3616], ["Mg", 0.7181, 0.5366, 0.7275], ["Ca", 0.8891, 0.999, 0.2758], ["O", 0.3847, 0.107, 0.3334], ["Ca", 0.1523, 0.4313, 0.2774], ["Mg", 0.0248, 0.9975, 0.573], ["O", 0.3598, 0.6842, 0.2879], ["Mg", 0.3263, 0.4653, 0.4364], ["Mg", 0.3428, 0.6617, 0.3679], ["Ca", 0.493, 0.2103, 0.749], ["Mg", 0.0273, 0.7905, 0.788], ["Mg", 0.9833, 0.9558, 0.3992], ["Mg", 0.7108, 0.5162, 0.6195], ["O", 0.7098, 0.4171, 0.7839], ["Mg", 0.0009, 0.6774, 0.6171], ["O", 0.4337, 0.1565, 0.2213], ["Ca", 0.9156, 0.6965, 0.4377], ["Mg", 0.2091, 0.9248, 0.5526], ["O", 0.4932, 0.5432, 0.8254], ["Ca", 0.3747, 0.6383, 0.532], ["Mg", 0.5172, 0.643, 0.6494], ["Ca", 0.0081, 0.4001, 0.4288], ["O", 0.777, 0.3034, 0.3904], ["O", 0.8207, 0.4288, 0.8695], ["O", 0.0263, 0.9796, 0.2197], ["O", 0.7508, 0.5551, 0.4952], ["O", 0.2077, 0.4583, 0.3747], ["O", 0.5922, 0.8038, 0.526], ["Mg", 0.1879, 0.5053, 0.6605], ["O", 0.4744, 0.7926, 0.6425], ["Mg", 0.203, 0.7169, 0.297], ["Ca", 0.2726, 0.1409, 0.4585], ["Ca", 0.5201, 0.1575, 0.6304], ["Ca", 0.1426, 0.2327, 0.3557], ["O", 0.2605, 0.7831, 0.3666], ["O", 0.8378, 0.7583, 0.8918], ["O", 0.8032, 0.5732, 0.2166], ["Ca", 0.2349, 0.1065, 0.2661], ["O", 0.8542, 0.2659, 0.7868], ["O", 0.0094, 0.3368, 0.6381], ["O", 0.0319, 0.5922, 0.4643], ["Ca", 0.4502, 0.0043, 0.2792], ["H", 0.7912, 0.6304, 0.1922], ["H", 0.4279, 0.1334, 0.1865], ["H", 0.968, 0.2831, 0.1809], ["H", 0.0257, 0.9689, 0.1842], ["H", 0.2633, 0.7772, 0.8999], ["H", 0.4392, 0.2642, 0.9228], ["H", 0.9249, 0.7725, 0.9054], ["H", 0.8695, 0.431, 0.8995]]}, "definitions": "The barrier for holes is the channel's valence edge less the insulator's, and that for electrons is the insulator's conduction edge less the channel's. By our own rule, the glass's valence edge passes over one filled level for every 20 anions, which in oxides usually puts it 0.2 to 0.7 eV under the highest, and with nitrogen can put it further. Its conduction edge passes over up to as many empty levels that are spread over fewer than ten atoms.", "run_times": ["r²SCAN and HSE06 on the channel in our DFT code, 2 runs (3 to 12 atoms): 8 to 30 s each on 16 vCPUs (AMD EPYC, Intel Xeon).", "melt, quench and vibrations of the glass with PET-MAD, 6 runs (120 atoms): 2,224 to 3,639 s each on 4 vCPUs (AMD EPYC).", "r²SCAN relaxation of the glass in our DFT code, 6 runs (120 atoms): 100 to 439 s each on 16 vCPUs (AMD EPYC, Intel Xeon).", "levels of the glass in our DFT code, once with HSE06 and twice with dielectric-dependent PBE0, 6 runs (120 atoms): 294 to 620 s each on 16 vCPUs (AMD EPYC).", "melt and quench of the film with PET-MAD, 16 runs (144 atoms): 1,894 to 3,994 s each on 4 vCPUs (AMD EPYC).", "relaxation of the sheet on the film with PET-MAD and D3, 16 runs (180 atoms): 524 to 746 s each on 4 vCPUs (AMD EPYC).", "r²SCAN+rVV10 relaxation of the stack in our DFT code, 16 runs (180 atoms): 77 to 166 s each on 16 vCPUs (AMD EPYC)."]}